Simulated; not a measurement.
{"formula": "Cs3Cr2O8H", "space_group": "C2/m", "property": "refractive index and optical absorption", "method": {"name": "r²SCAN by independent particles, moved to HSE06's gap, without excitons, local fields, phonons or spin–orbit coupling", "program": "dft", "known_error": "In our tests on 54 crystals with direct gaps over 1.2 eV, it missed the refractive index measured below the gap by 3% on average, while Abbe numbers were about a quarter too high, and absorption near the edge was often only half the measured."}, "notes": ["The chromate ion also absorbs light below this gap, by an excitation within the ion, so the gap is no edge of absorption. The onsets and the Abbe number are then too high, and the index too low.", "The onsets share the error of HSE06's gap. We have no test on chromates, and in our tests on 35 oxides of other early transition metals with wide gaps, HSE06 lay 1.0 eV above the measured edge of absorption on average.", "Coordinates of k are in the reciprocal axes of the conventional cell.", "The remaining notes are on the crystal's structure and ground state.", "In a chromate or an alkali metal's vanadate, the gap in r²SCAN can be too wide, as four were by 15 to 23% in our tests."], "values": {"refractive_index_at_long_wavelengths": 1.84, "electronic_permittivity": 3.4, "refractive_index_at_589_nm": 1.9, "refractive_index_at_589_nm_by_polarisation": {"at 35° from c": 1.83, "along b": 1.91, "at 13° from a": 1.95}, "birefringence_at_long_wavelengths": 0.111, "birefringence_at_589_nm": 0.122, "abbe_number": 21, "onset_of_direct_absorption_at_1_per_μm_eV": 4.42, "onset_above_band_gap_eV": 0.05, "onset_of_direct_absorption_at_10_per_μm_eV": 4.47, "direct_absorption_at_589_nm_per_μm": 0, "efficiency_of_an_ideal_solar_cell_0.5_μm_thick_by_direct_absorption_percent": 0.0}, "structure": {"cell": {"a": 10.863, "b": 6.208, "c": 8.541, "beta": 112.55}, "sites": [["Cs", "2a", 0, 0, 0], ["Cs", "4i", 0.2009, 0, 0.617], ["Cr", "4i", 0.4273, 0, 0.2326], ["O", "4i", 0.2893, 0, 0.2639], ["O", "4i", 0.3959, 0, 0.0203], ["O", "8j", 0.0142, 0.2855, 0.3136], ["H", "2b", 0, 0.5, 0]], "relaxed_in": "r²SCAN", "starting_structure": "a calculated one, made by putting other elements into a structure from the Materials Project or the Crystallography Open Database and relaxing it with the learned potential PET-OMat"}, "ground_state": {"method": "r²SCAN", "program": "dft", "energy_above_hull_meV_per_atom": 3, "magnetic_order": "none"}, "notes_on_the_results": {"notes": ["Every transition is moved up by 1.13 eV, which makes the least direct gap 4.42 eV, as in HSE06. The band gap in HSE06 is 4.37 eV, and without phonons nothing is absorbed between the two.", "The transition across r²SCAN's least direct gap, at the zone-boundary point k = (1, 0, −0.5), is weak: its Kane energy 2|p|²/m is 0.66 eV, as a mean over polarisations. That is summed over the 3 transitions within about 0.03 eV of the lowest. The first transition at that point whose mean Kane energy is 1 eV or more lies 2.28 eV higher. But absorption is strong just above that gap, so the transition across the least direct gap doesn't describe the edge.", "The polarisations' onsets lie close together: their spread, from where one reaches 1 per μm to where all do, is 0.07 eV.", "Up to 11 eV, the mean ε₂, smoothed by 0.1 eV, has 6 peaks, of which the lowest in energy and the most prominent are 5.0 at 4.7 eV, 3.5 at 6.8 eV, 4.8 at 7.8 eV and 2.8 at 9.8 eV."]}, "run_times": {"this_property": ["HSE06 single point with band energies (14 atoms, 18 k-points, bands at 5 k-points): 14 s on 16 vCPUs (Intel Xeon).", "r²SCAN single point with independent-particle optics (14 atoms, 72 k-points, 36-point k-mesh for the optics, 115 bands, k·p interpolation between the k-points): 78 s on 4 vCPUs (Intel Xeon).", "r²SCAN single point with independent-particle optics (14 atoms, 72 k-points, 1 k-point for the optics, 36 empty bands): 48 s on 4 vCPUs (Intel Xeon).", "Together these used 12 vCPU-minutes."]}}